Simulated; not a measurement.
{"formula": "NaLi2CuBr4", "space_group": "I-42m", "property": "point defect", "of": {"defect": "Li on Cu's site"}, "method": {"name": "r²SCAN+rVV10 supercell at one k-point, searched from several starting structures in PBEsol, corrected for its size, and set against HSE06's band edges", "program": "VASP 6.6.1, with our DFT code for the band edges and the permittivity, and pydefect 0.10.1 for the correction"}, "notes": ["Charges from +2 to −2 were calculated, in a supercell of 48 atoms whose images lie 11.1 Å apart. There, at one mean-value k-point, away from Γ, VASP relaxed twelve defect structures with PBEsol, and then, with r²SCAN+rVV10, the best at each charge that the defect held. A relaxation stops, often at its first step in the second functional, once it is predicted to gain under 4 meV more in the first or 8 meV in the second, and that gain is counted. One that runs out of steps may have up to 50 meV left. The size correction (after Kumagai and Oba) uses a static permittivity of 4.7.", "An electron that might trap itself beside it wasn't sought. Only the nearest neighbours are listed, so longer bonds may be left out. HSE06 often makes so wide a gap too narrow, by a few tenths of an eV or, in the widest, by over 2 eV, so levels may lie further from one edge or both than is given, and one just inside the true gap may be missed. The edges' error also passes into the formation energies of charged states, and of those with a shallow or localised carrier.", "The remaining notes are on the crystal's structure and ground state.", "r²SCAN binds monovalent Cu in halides too weakly against divalent Cu and the metal, by 0.3 to 0.5 eV for each Cu atom in our tests against measurement. So it makes the real CuCl, CuBr and CuI unstable, and halides with less Cu too stable.", "r²SCAN+rVV10 puts Cu's and Ag's filled d levels too high, so such a compound's gap is typically 1 to 2 eV too narrow, and can close."], "caution": "Some of these results are doubtful; see the notes after them.", "structure": {"cell": {"a": 6.039, "c": 11.353}, "sites": [["Na", "2a", 0, 0, 0], ["Li", "4d", 0, 0.5, 0.25], ["Cu", "2b", 0, 0, 0.5], ["Br", "8i", 0.2263, 0.2263, 0.3675]], "relaxed_in": "r²SCAN+rVV10", "starting_structure": "a calculated one from the Alexandria database"}, "values": {"host_band_gap_eV": 4.03, "stable_charges": [0], "transition_levels": [], "formation_energy_with_fermi_level_at_valence_band_top_eV": {"0": -0.12}, "formation_energy_with_fermi_level_in_mid_gap_eV": -0.12, "growth_for_these_energies": {"chemical_potentials_from_elements_at_0_K_eV": {"Li": -2.76, "Cu": 0.0}, "in_equilibrium_with": ["the phases into which the crystal would decompose, in its place", "elemental Cu", "solid Cu₃Br₄ from OQMD", "solid LiBr from the Materials Project"]}}, "ground_state": {"method": "r²SCAN+rVV10", "program": "our DFT code", "energy_above_hull_meV_per_atom": 66, "magnetic_order": "none"}, "notes_on_the_results": {"notes": ["Its formation energy is below zero at every Fermi level, so either the crystal takes up this defect in bulk, or a competing phase that would limit it isn't listed.", "Aligned by the mean electrostatic potential, HSE06's valence-band top lies 1.13 eV below r²SCAN+rVV10's, and its conduction-band bottom 0.26 eV above r²SCAN+rVV10's, whose gap is 2.64 eV with the supercell's settings. Unless it is said below, a deep level stays put while those edges move, so its depth changes by that edge's shift.", "At a charge of 0, it has 4 Br at 2.52 Å, where Cu had 4 Br at 2.45 Å. At a charge of +1 the defect has the localised hole. 86% of its orbital is on one Cu. The Cu's 4 bonds to Br, of 2.45 Å, shorten by 0.03 Å.", "By these energies the crystal can't form from Br₂ at 1000 K and 1 bar (−1.08 eV for Br), so, of the growths that its competing phases allow, the one that needs the least of that gas is taken, whether or not it is the best. These energies put the crystal 66 meV per atom above its competing phases of other formulas, so it is taken as level with them, which narrows the chemical potentials' range or fixes them.", "The following capture's numbers are only for information, and aren't settled, since the energy of one of its two charges isn't. At a charge of +1 the defect can capture an electron from the conduction-band bottom, which frees 3.55 eV. The atoms then move, by 3.1 amu^½ Å in mass-weighted distance, and give 0.40 eV to phonons, so the emission peaks at 3.15 eV. Of that relaxation, 0.19 eV is the correction for the cell's size, mostly for the ions' polarisation beyond it. The motion and its forces are only those within the cell. By the forces that set off that motion, the phonons' mean energy is 32 meV, and so the Huang–Rhys factor is 12. That makes the band 0.27 eV wide at half its height in the cold, and 0.36 eV at 300 K. The two states' parabolas cross 6.2 eV up, which is the classical barrier to capture without light. Any error in HSE06's gap passes into these energies.", "A hole traps itself beside it by 0.47 eV, and in the perfect crystal by 0.38 eV, so the defect hardly binds it, and the energy and levels at a charge of +1 aren't counted.", "These numbers aren't settled, and are only for information. With the Fermi level at the valence-band top, the formation energy came out at −0.59 eV at a charge of +1. A localised carrier's energy is from an orbital of the distorted cell without it, and moves with its band edge from r²SCAN to HSE06. Counted from the valence-band top, the runs put the level (+1/0) at 0.47 eV.", "No growth is in equilibrium with so unstable a crystal. Its own atoms' chemical potentials are on average 0.07 eV higher than those that are used, and one element's may be many times that, which would shift the formation energies, but not the levels."], "on_the_method": {"known_error": "This sort of defect wasn't checked systematically, but donors' levels deeper than 0.1 eV were 0.4 eV from measured ones on average, and anion vacancies' 0.6 eV; formation energies were 0.5 eV off for Schottky and Frenkel pairs, nearly all in halides, and a like calculation of neutral oxygen vacancies was 0.8 eV off."}}, "run_times": {"this_property": ["Our DFT code, r²SCAN single point, 2 runs (8 atoms): 10 s (75 k-points) and 13 s (200 k-points) on 4 vCPUs (Intel Xeon).", "Our DFT code, r²SCAN single point with band energies, 3 runs (8 atoms): from 11 s (75 k-points, bands at 3 k-points) to 16 s (75 k-points, bands at 49 k-points) on 4 vCPUs (Intel Xeon), summing to 40 s.", "Our DFT code, HSE06 single point (8 atoms, 75 k-points): 33 s on 16 vCPUs (Intel Xeon).", "Our DFT code, r²SCAN DFPT Γ-point phonons, permittivity and Born charges with their ground state (8 atoms, 75 k-points, further k-points of its own for the field's response): 25 s on 16 vCPUs (Intel Xeon).", "pydefect, finite-size charge corrections, 14 runs: 2 s each on 4 vCPUs (Intel Xeon), summing to 28 s.", "Its runs, timed or not, include those on the perfect crystal, and any on an element, but not those behind its hull of competing phases."]}}